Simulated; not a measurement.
{"formula": "Y6NS5", "space_group": "C2/m", "property": "optical response and colour of a metal", "method": {"name": "r²SCAN", "program": "dft", "known_error": "In our tests on 21 metals, its reflectance near 633 nm missed the measured one by 4 percentage points in the median, but by 19 to 28 in copper, TiN and AuAl₂, and in an earlier test by 38 in VN."}, "notes": ["The spectrum is that of independent particles, without local fields or spin–orbit coupling. The free electrons' damping isn't calculated, but taken as 0.1 eV. The transitions between bands are smeared by 0.1 eV, and their lifetimes, which would smooth peaks and dips, are left out.", "A reflectance is a flat surface's at normal incidence, and the colour is that of its mirror reflection in daylight. They and ε are means over polarisations. The film is free-standing and has that mean ε, and the sunlight is AM1.5G. The sphere is far smaller than the wavelength, and a value for a range is a mean over photon energy.", "The lowest plasmon is taken as the first energy at which ε₁ rises through zero with an ε₂ under 2, or under 5 if that zero is sharp. The strongest peak of energy loss can lie far higher."], "values": {"unscreened_plasma_energy_of_free_electrons_eV": 4.25, "least_unscreened_plasma_energy_over_polarisations_eV": 3.64, "polarisation_of_plasmon_and_onset": "in the direction in which the crystal conducts best", "lowest_plasmon_eV": 2.71, "interband_onset_eV": null, "width_of_clear_window_above_plasmon_eV": 0.0, "reflectance_percent": {"450 nm": 19, "550 nm": 56, "633 nm": 72, "650 nm": 74}, "permittivity_at_633_nm": {"ε1": -5.8, "ε2": 3.2}, "interband_ε2": {"0.5 eV": 58, "0.75 eV": 38, "1 eV": 24, "1.25 eV": 12, "1.5 eV": 6.2, "2 eV": 2.9, "3 eV": 1.6, "5 eV": 4.6}, "plasmonic_quality_−ε1/ε2_at_633_nm": 1.8, "colour_CIELAB": {"L*": 80, "a*": 1, "b*": 44, "C*": 44}, "sunlight_absorbed_by_an_opaque_piece_percent": 35, "daylight_through_a_10_nm_film_percent": 73, "width_of_hyperbolic_range_eV": 0.0, "absorption_of_a_small_sphere_in_water_um2_per_um3": {"400 to 700 nm": 50, "700 to 1350 nm": 5.4}, "mean_interband_ε2_from_800_to_2500_nm": 25}, "structure": {"cell": {"a": 6.651, "b": 11.506, "c": 6.678, "beta": 109.37}, "sites": [["Y", "4i", 0.2315, 0, 0.7714], ["Y", "8j", 0.2287, 0.1536, 0.2256], ["N", "2a", 0, 0, 0], ["S", "2d", 0, 0.5, 0.5], ["S", "4g", 0, 0.3337, 0], ["S", "4h", 0, 0.1717, 0.5]], "relaxed_in": "r²SCAN", "starting_structure": "a calculated one from the Alexandria database"}, "ground_state": {"method": "r²SCAN", "program": "dft", "energy_above_hull_meV_per_atom": 30, "magnetic_order": "none"}, "notes_on_the_results": {"notes": ["The free electrons' plasma energy is 4.25 eV (4.6 along a, 4.5 along b and 3.6 perpendicular to the ab plane). The plasmon is given for light polarised in the direction in which the crystal conducts best. With the transitions between bands, the lowest plasmon lies at 2.71 eV, where that polarisation's ε₁ rises through zero and ε₂, with the free electrons' part, is 1.6.", "For light polarised in the direction in which the crystal conducts best, the ε₂ of the transitions between bands is already over 1 at 0.3 eV, the lowest energy that is looked at, so no onset is given. It is over 1 at the plasmon, so no clear window, in which it would stay under 1, opens there.", "At 633 nm, by axis, ε is −6.0 + 3.7i at 28° from c, −5.8 + 2.6i along b and −5.5 + 3.5i at 47° from a. Depending on the polarisation, the reflectance runs from 64 to 77%, a contrast of 13 points.", "Between 0.5 and 5 eV, a small sphere of it in water absorbs with its most prominent peak at 2.20 eV, where its cross-section for each volume is 96 μm² per μm³ and ε is −3.3 + 2.0i. The sphere's plasmon needs ε₁ near −3.5 and a small ε₂.", "From 2.70 eV to 2.82 eV, ε₁ is negative for one polarisation and positive for another, and that is the widest of several such stretches. But to count as hyperbolic it has to be larger in size than ε₂ in both, and no such range is 0.05 eV wide. Within that stretch it comes nearest at 2.76 eV, where ε is −0.29 + 2.3i along c and 0.25 + 1.8i perpendicular to the bc plane."]}, "run_times": {"this_property": ["r²SCAN single point with independent-particle optics (12 atoms, 256 k-points, 128-point k-mesh for the optics, 152 bands, k·p interpolation between the k-points): 36 s on 16 vCPUs (AMD EPYC)."]}}